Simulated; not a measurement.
{"formula": "CaAg4Sn12", "space_group": "Im-3", "property": "plasma frequency and Fermi velocity", "method": {"name": "r²SCAN", "program": "The DFT code and BoltzTraP2 26.3.1", "known_error": "In our tests on 28 metals, its plasma frequencies missed the measured ones by 13% in the median and were mostly too high, most of all in the magnets Fe and FeSn, at 1.7 and 2.6 times the measured."}, "notes": ["BoltzTraP2 interpolated the bands from 1471 irreducible k-points. The sums over the Fermi surface are at 300 K, without spin–orbit coupling. The plasma frequency is Drude's, unscreened. All electrons are taken to have one mean free path λ, which isn't calculated. Correlations that make electrons heavier are left out.", "The remaining notes are on the crystal's structure and ground state.", "r²SCAN puts grey tin, the reference for Sn, about 0.1 eV per atom too far below white tin, the metal (against the real difference in Mehl et al., arXiv:2010.07168). So a metal's formation energy can be about 0.1 eV too high for each Sn atom, as our fit to measured intermetallics also finds, with a wide scatter. That changes its energy above the hull only where elemental Sn is a competing phase."], "values": {"plasma_frequency_eV": 3.03, "rms_fermi_velocity_1e5_m_per_s": 4.81, "resistivity_times_mean_free_path_1e-16_ohm_m2": 28.1}, "structure": {"cell": {"a": 9.672}, "sites": [["Ca", "2a", 0, 0, 0], ["Ag", "8c", 0.25, 0.25, 0.25], ["Sn", "24g", 0, 0.1551, 0.3495]], "relaxed_in": "r²SCAN", "starting_structure": "a guess, made by putting other elements into a known structure and scaling its cell"}, "ground_state": {"method": "r²SCAN", "program": "dft", "energy_above_hull_meV_per_atom": 153, "magnetic_order": "none"}, "notes_on_the_results": {"notes": ["On their own k-mesh, these sums have 0.40 states per eV and atom at the Fermi level."]}, "run_times": {"this_property": ["r²SCAN single point with band energies, 11 runs (17 atoms, 5×5×5 k-mesh): from 10 s (bands at 18 k-points) to 3.9 min (bands at 1,471 k-points) on 16 vCPUs, summing to 10 min.", "BoltzTraP2, band interpolation and Boltzmann transport, 6 runs (17 atoms): from 4 s (12 bands, 18 irreducible k-points) to 26 s (12 bands, 1,471 irreducible k-points) on 4 vCPUs (Intel Xeon), summing to 52 s.", "Together these used 2.8 vCPU-hours."]}}